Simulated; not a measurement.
{"formula": "Ba2ScRuO6", "space_group": "Fm-3m", "property": "relaxed structure and formation energy", "method": {"name": "r²SCAN", "program": "dft", "known_error": "On oxides and halides in our tests, it missed measured formation enthalpies by 0.07 eV per atom and volumes by 1% on average. Its competing phases and elements may have used any of our builds. Put on one zero, their energies agreed within 0.13 meV per atom in nine of ten, but about one magnetic run in fifty ended in another state."}, "notes": ["A learned potential took the relaxation's first steps, and DFT finished it. No distortion of lower symmetry was looked for, except any that an order of spins or orbitals brings, so the crystal may be unstable against one.", "The hull is built from a list of measured and predicted phases of these elements, in the same method. Most of those were relaxed by a learned potential and then loosely by DFT, which in a few left the potential's cell as it was.", "In our tests the cohesive energies of 22 transition metals missed by 0.4 eV per atom on average, and a compound carries its elements' errors in proportion.", "The formation energy is relative to bcc Ba, hcp Sc (ferromagnetic in r²SCAN, unlike the real metal; the moments lower that metal by about 40 meV per Sc atom), hcp Ru and O₂ molecules.", "Our list of phases has no other structure of this formula, so none was compared.", "Its gap is called direct or indirect in the zone of the magnetic cell, which is twice as large as the crystal's primitive cell and folds its bands.", "The calculation leaves out spin–orbit coupling, which is strong on Ru, and can change or remove the moments, and with them the order and any gap.", "r²SCAN can choose the wrong magnetic order, or give one to a crystal that really has none."], "caution": "Some of these results are doubtful; see the notes after them.", "structure": {"cell": {"a": 8.138}, "sites": [["Ba", "8c", 0.25, 0.25, 0.25], ["Sc", "4a", 0, 0, 0], ["Ru", "4b", 0.5, 0.5, 0.5], ["O", "24e", 0.2587, 0, 0]], "relaxed_in": "r²SCAN", "before_relaxation": {"source": "a calculated one from the Alexandria database", "space_group": "Fm-3m", "cell": {"a": 8.234}, "sites": [["Ba", "8c", 0.25, 0.25, 0.25], ["Sc", "4a", 0, 0, 0], ["Ru", "4b", 0.5, 0.5, 0.5], ["O", "24e", 0.2579, 0, 0]]}}, "values": {"formation_energy_eV_per_atom": -2.769, "energy_above_hull_meV_per_atom": 0, "cohesive_energy_eV_per_atom": 5.91, "band_gap_eV": 0.74, "gap_is_direct": false, "least_direct_gap_eV": 0.93, "density_g_per_cm3": 6.37, "volume_Å3_per_atom": 13.47, "magnetic_order": "antiferromagnetic", "kind_of_order_is_decided_in_this_method": true, "net_moment_μB_per_formula_unit": 0.0, "dimensions_of_bonding": 3, "is_polar": false, "nearest_neighbours_Å": {"Ru–O": 1.96, "Sc–O": 2.11, "Ba–O": 2.88}, "neighbours": {"Ba": "12 O at 2.88 Å [BaO₁₂ cuboctahedron]", "Sc": "6 O at 2.11 Å [ScO₆ octahedron]", "Ru": "6 O at 1.96 Å [RuO₆ octahedron]", "O": "1 Ru at 1.96 Å, 1 Sc at 2.11 Å (Ru–O–Sc 180°) and 4 Ba at 2.88 Å"}, "shortest_distances_of_other_pairs_Å": {"Ba–Sc": 3.52, "Ba–Ru": 3.52}, "lowest_mixture_of_other_formulas": [{"formula": "Ba4ScRu3O12", "space_group": "R-3m", "share_of_atoms": 0.286, "formation_energy_eV_per_atom": -2.408, "structure_is_by_analogy": true}, {"formula": "Ba5Ru2O9(O2)", "space_group": "C2/c", "share_of_atoms": 0.257, "formation_energy_eV_per_atom": -2.271, "structure_is_from": "the Materials Project"}, {"formula": "Ba5Ru2O10", "space_group": "C222_1", "share_of_atoms": 0.243, "formation_energy_eV_per_atom": -2.357, "structure_is_by_analogy": true}, {"formula": "Sc2O3", "space_group": "Ia-3", "share_of_atoms": 0.214, "formation_energy_eV_per_atom": -3.857, "structure_is_from": "the Materials Project"}], "energy_above_that_mixture_meV_per_atom": -99}, "notes_on_the_results": {"notes": ["Through its 12 O, Ba shares faces with 6 Ba, 4 Sc and 4 Ru, and corners with 12 Ba. Through its 6 O, Sc shares faces with 8 Ba, and corners with 6 Ru. Through its 6 O, Ru shares faces with 8 Ba, and corners with 6 Sc.", "The Ba₅Ru₂O₁₀ in the mixture lies 10 meV per atom below a measured form, which is in space group P6_3/mmc (COD 4030644).", "The relaxed crystal is itself among the listed phases, one from Alexandria.", "Without a U, the gap in r²SCAN of a compound with moments on an open d shell can be several times too narrow."]}, "run_times": {"relaxation_and_ground_state": ["The learned potential PET-MAD, first guess at the structure, which DFT may not use (10 atoms): 17 s on 4 vCPUs (AMD EPYC).", "r²SCAN single point, 10 runs: from 7 s (10 atoms, 108 k-points, spin-polarised, light settings) to 36 s (20 atoms, 54 k-points, spin-polarised, light settings) on 4 vCPUs (AMD EPYC), summing to 2.6 min.", "r²SCAN single point (20 atoms, 150 k-points, spin-polarised): 14 s on 16 vCPUs (AMD EPYC).", "r²SCAN relaxation (10 atoms, 5×5×5 k-mesh, spin-polarised, 5 steps): 19 s on 4 vCPUs (AMD EPYC).", "r²SCAN relaxation (20 atoms, 150 k-points, spin-polarised, 4 steps): 14 s on 16 vCPUs (AMD EPYC).", "r²SCAN single point with band energies, 2 runs (20 atoms, 150 k-points, spin-polarised): 14 s (bands at 65 k-points) and 16 s (bands at 6 k-points) on 16 vCPUs (AMD EPYC).", "Together these used 28 vCPU-minutes."]}}